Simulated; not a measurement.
{"formula": "In2Sn4Bi", "space_group": "Cmmm", "property": "electric field gradients and quadrupole couplings", "method": {"name": "r²SCAN", "program": "dft", "known_error": "In our tests on 74 crystals, 83 quadrupole couplings of various elements lay typically 10% from the measured ones, and within 25% four times in five, though small ones can be far off."}, "notes": ["The gradients are for atoms at rest. Vzz is the tensor's principal value of largest size. A coupling is the size of eQVzz/h, for the isotope's tabulated quadrupole moment Q (Stone, IAEA, INDC(NDS)-0833, 2021, and for Bi arXiv:2503.19488). A site's number counts its element's sites in the structure's order. The gradients are calculated with harder PAW data than usual, which can change the gradients at elements other than Bi by about a tenth.", "Spin–orbit coupling is left out, which can move the gradients at and beside In, Sn and Bi. In our tests it moved some heavy elements' by next to nothing, and Bi's in Bi₂Se₃ by over half.", "The remaining notes are on the crystal's structure and ground state.", "r²SCAN puts grey tin, the reference for Sn, about 0.1 eV per atom too far below white tin, the metal (against the real difference in Mehl et al., arXiv:2010.07168). So a metal's formation energy can be about 0.1 eV too high for each Sn atom, as our fit to measured intermetallics also finds, with a wide scatter. That changes its energy above the hull only where elemental Sn is a competing phase."], "caution": "Some of these results are doubtful; see the notes after them.", "structure": {"cell": {"a": 3.433, "b": 28.98, "c": 4.005}, "sites": [["In", "4i", 0, 0.2054, 0], ["Sn", "4i", 0, 0.0747, 0], ["Sn", "4j", 0, 0.3577, 0.5], ["Bi", "2c", 0.5, 0, 0.5]], "relaxed_in": "r²SCAN", "starting_structure": "a calculated one from the Alexandria database"}, "values": {"sites": {"In": {"Vzz_1e21_V_per_m2": 5.49, "asymmetry": 0.94, "isotope": "115In", "quadrupole_coupling_size_MHz": 103, "highest_NQR_line_MHz": 15.8}, "Sn1": {"Vzz_1e21_V_per_m2": 1.51, "asymmetry": 0.35}, "Sn2": {"Vzz_1e21_V_per_m2": 5.16, "asymmetry": 0.32}, "Bi": {"Vzz_1e21_V_per_m2": 14.1, "asymmetry": 0.08, "Vzz_axis": "along a (towards a neighbouring Bi)", "isotope": "209Bi", "quadrupole_coupling_size_MHz": 143, "highest_NQR_line_MHz": 23.9}}}, "ground_state": {"method": "r²SCAN", "program": "dft", "energy_above_hull_meV_per_atom": 204, "magnetic_order": "none"}, "notes_on_the_results": {"notes": ["At Bi, a coarser mesh of k-points changes the gradient by 10%.", "By Löwdin's projections, Bi's p orbital along the axis of Vzz holds 0.96 electrons, and the two across it 1.02 each on average. These counts move charge from anions to cations, so they compare only between sites with like neighbours, and to about 0.03 electron. In our tests an imbalance of under 0.2 electron followed the gradient poorly.", "At In, Sn1 and Sn2, a coarser mesh of k-points may change the gradient by up to a quarter, or by 0.04 × 10²¹ V/m² where it is small.", "Where the asymmetry is near 1, Vzz's sign and axis say little."]}, "run_times": {"this_property": ["r²SCAN single point with electric field gradients, 2 runs (7 atoms, 800 eV cutoff): 36 s (1,040 k-points) and 1.9 min (2,500 k-points) on 16 vCPUs.", "r²SCAN single point (7 atoms, 585 k-points): 42 s on 4 vCPUs (Intel Xeon).", "Together these used 42 vCPU-minutes."]}}